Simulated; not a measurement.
{"fragment": "CH3CCH", "formula": "C3H4", "face": "Co(0001)", "about": "Part of a network of reactions for the thermal atomic layer deposition of Co on itself. The slab was cut from the crystal at rev-vdW-DF2's lattice (a = 2.478, c = 4.003 Å), and is 6.0 Å thick, with its lowest 50% of atoms held. It's a magnet in rev-vdW-DF2, with up to 1.7 μB on an atom, and the learned potentials that proposed its structures take no spin. In rev-vdW-DF2's tests of this slab with Cl, CO and an adatom, a finer k-mesh than the energies' moved an energy of adsorption by up to 0.02 eV (1.2%), a wider cell (where the site was the same) by 0.01 eV (0.7%), and more held layers by 0.02 eV (0.9%), where the percentages are of those energies' mean size. r²SCAN+rVV10 makes the clean slab a stronger magnet than rev-vdW-DF2 does (1.80 μB an atom against 1.67), and can stand apart on it: counted from CH₄ and H₂, it puts a C atom 0.67 eV higher, against at most 0.13 on the pure metals without spin.", "method": "Plane-wave PAW DFT. rev-vdW-DF2 made the structures and vibrations, from starts that learned potentials proposed, and r²SCAN+rVV10, optB88-vdW and RPBE are single points on those structures. optB88-vdW is close kin to rev-vdW-DF2, so their agreement shows little, and RPBE has no dispersion, so it binds large fragments too weakly. A star marks what is adsorbed. Each fragment is alone in its cell on a clean face, where a film that grows is crowded and rough. Energies are electronic, with no zero-point energy unless they say so. The slab is Co64, with its lowest 32 atoms held, in a cell of 0.85 nm² by 22.5 Å, with a dipole correction. Its k-mesh is 2×2 shifted for structures and 3×3 shifted for energies, which are extrapolated from a Gaussian smearing of 0.2 eV. Each energy had a search for lower electronic states. rev-vdW-DF2's also tested for a magnet, and the other methods have spin only where it found one. Free molecules and solids were relaxed in rev-vdW-DF2 too, in cells and meshes of their own, and each method has one cutoff for them and the slab. Atoms count as bonded within 1.22 times the sum of their covalent radii plus 0.1 Å, and hollows of different stacking aren't told apart. Wavenumbers are with the slab held still, so by the reduced mass the stretch of a bond to one of its atoms is too low, by up to about half where that atom is much the lighter.", "search": "The learned potential PET-MAD relaxed 112 starts, which were made by docking it at random sites. It then tried 64 changes to the lowest. Another learned potential relaxed 144 more starts. DFT relaxed 1 of the proposed structures.", "known_errors": ["Against 9 binding energies of H, O and small molecules on Ru, Rh and Ir, derived from measurements, the mean absolute error was 0.33 eV (29% of the mean size) in rev-vdW-DF2, 0.49 (43%) in r²SCAN+rVV10, 0.33 (29%) in optB88-vdW and 0.29 (25%) in RPBE. In rev-vdW-DF2, all of them were too strong. RPBE's error is mostly that of NH₃ and two alkanes, which it binds too weakly or not at all. In rev-vdW-DF2, 7 differences between them of over 0.2 eV (0.61 on average) were 25% off, and 100% had the right sign. So rev-vdW-DF2 missed our pass mark (0.2 eV and 25%, with differences under 50% off and 85% right in sign). Trends between faces are barely tested. No measured case had a halogen, a precursor or a large ligand, or was on Mo or a compound.", "A random 75 early fragments were searched again, about three times as hard and from another seed. In rev-vdW-DF2 that found a state over 0.1 eV lower (3% of a mean formation energy) in 6 of them, by at most 0.8 eV. The larger ones among them had had about 50 to 65 starts on PET-MAD, where later ones have 112."], "adsorption_energy_eV": {"reaction": "CH3CCH(g) → CH3CCH*", "rev-vdW-DF2": -2.81, "r²SCAN+rVV10": -2.99, "optB88-vdW": -2.65, "RPBE": -1.75, "range": "1.24 eV, 49% of their mean size (0.34 eV without RPBE)", "signs": "agree"}, "formation_energy_eV": {"reaction": "3 CH4(g) → CH3CCH* + 4 H2(g)", "rev-vdW-DF2": 2.02, "r²SCAN+rVV10": 2.32, "optB88-vdW": 2.12, "RPBE": 3.22, "range": "1.20 eV, 50% of their mean size (0.30 eV without RPBE)", "signs": "agree"}, "desorption": {"about": "Whole, by detailed balance with an ideal gas, assuming that every collision sticks with no barrier, on 15 sites a nm². It may react sooner. The adsorbate's atoms vibrate harmonically on a rigid slab, with imaginary modes and those under 50 cm⁻¹ raised to that, which understates the entropy of what is loosely bound.", "°C": [200, 300, 400], "rev-vdW-DF2_zero_point_change_on_adsorbing_eV": 0.03, "free_energy_of_adsorption_at_10_Pa_eV": {"rev-vdW-DF2": [-1.53, -1.26, -1.0], "r²SCAN+rVV10": [-1.71, -1.45, -1.18], "optB88-vdW": [-1.37, -1.1, -0.84], "RPBE": [-0.47, -0.2, 0.06]}, "log10_rate_constant_per_s": {"rev-vdW-DF2": [-12.2, -7.0, -3.5], "r²SCAN+rVV10": [-14.1, -8.6, -4.8], "optB88-vdW": [-10.5, -5.7, -2.3], "RPBE": [-0.9, 2.3, 4.5], "range": [13.2, 10.9, 9.3], "range_without_RPBE": [3.6, 2.9, 2.5]}}, "in_rev-vdW-DF2": {"bonded": "C to 3 Co (×2)", "bonds_to_the_slab_Å": {"C1–Co(s)": [1.98, 2.02, 2.02], "C3–Co(s)": [2.02, 2.04, 2.05]}, "own_bonds_Å": {"C1–H2": 1.1, "C1–C3": 1.4, "C3–C4": 1.51, "C4–H5": 1.1, "C4–H6": 1.1, "C4–H7": 1.1}, "bader_charge_e": -0.68, "bader_charges_e": {"C1": -0.46, "H2": 0.07, "C3": -0.39, "C4": 0.03, "H5": 0.02, "H6": 0.02, "H7": 0.01}, "work_function_eV": {"clean": 5.21, "with_it": 4.54}, "d_band_centre_of_the_bonded_atoms_when_clean_eV": -1.39, "moment_of_the_cell_μB": {"clean": 106.89, "with_it": 105.36}, "largest_move_of_a_slab_atom_Å": 0.12, "wavenumbers_cm-1": "115 134 159 234 299 366 372 521 759 875 947 966 1072 1273 1336 1410 1424 2921 2943 2991 2993", "structure_Å": "C1 0.00 0.00 1.41; H2 0.01 0.62 2.32; C3 -0.01 -1.40 1.49; C4 -0.02 -2.16 2.80; H5 0.88 -1.89 3.38; H6 -0.92 -1.89 3.37; H7 -0.01 -3.25 2.66; Co(s) -1.33 -0.73 0.07; Co(s) 1.32 -0.73 0.07; Co(s) 0.00 1.42 0.04; Co(s) 0.00 -2.83 0.06"}, "run_times": ["a search for a fragment's poses with the learned potential PET-MAD (71 atoms): 643 s on 16 vCPUs (Intel Xeon).", "relaxations with a learned potential, and not DFT (71 atoms): 16 s on one shared H100.", "rev-vdW-DF2 relaxation of a slab, 2 runs (64 to 71 atoms): 82 to 117 s each on 16 vCPUs (AMD EPYC, Intel Xeon).", "rev-vdW-DF2 single point on a slab, with a search for lower electronic states, 3 runs (64 to 71 atoms): 138 to 294 s each on 16 vCPUs (Intel Xeon).", "r²SCAN+rVV10 single point on a slab, with a search for lower electronic states, 2 runs (64 to 71 atoms): 241 to 431 s each on 16 vCPUs (AMD EPYC, Intel Xeon).", "optB88-vdW single point on a slab, with a search for lower electronic states, 2 runs (64 to 71 atoms): 242 to 277 s each on 16 vCPUs (AMD EPYC, Intel Xeon).", "RPBE single point on a slab, with a search for lower electronic states, 2 runs (64 to 71 atoms): 107 to 124 s each on 16 vCPUs (AMD EPYC).", "rev-vdW-DF2 force constants of an adsorbate by finite differences in the DFT code, 2 runs (71 atoms): 476 to 2,826 s each on 16 vCPUs (Intel Xeon)."]}